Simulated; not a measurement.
{"material": "amorphous SiO₂/largely crystalline HfO₂ with an oxide layer of 50% Tl and 50% Y", "family": "dipole layers between amorphous silica and largely crystalline hafnia", "design": {"dopant": "Y", "codopant": "Tl", "share": 50}, "added_cations_1e14_per_cm2": {"Tl": 3.63, "Y": 3.63}, "method": "Learned potentials made this structure. NEP89 quenched the two films, and PET-MAD relaxed them, and then, with every mass set to 25 u, melted the middle of the stack at 5000 K, held it at 3200 K for 4.5 ps, cooled it to 1400 K in 9 ps and then to 100 K, and relaxed it. r²SCAN at 500 eV (PAW, Γ point, dipole correction) then relaxed it for up to 12 steps, towards 0.12 eV/Å. Atoms tagged 0 stayed where the potentials put them, and those tagged 2 moved as one body. The undoped stacks' and crystalline oxides' values were calculated beforehand in the DFT code, with the same PAW files. A threshold shift is the vacuum step of a blank, which is the same stack with a layer of HfO₂, less this stack's.", "check_against_measurements": "This method missed its check: for six elements, differences between mean shifts were 0.32 V off, where 0.25 was allowed and predicting no change gives 0.44. That supports a large change's direction, and not its size. The other quantities are unchecked. No measured shift was compared for Tl. Measured with Y alone, in other stacks: −0.14 V for 0.1 nm of its oxide, and −0.22 V for 0.7 nm (Zheng et al., IEEE Transactions on Electron Devices, 2022).", "limits": "There is no silicon channel, gate metal or fixed charge, and the layer was put at the interface by hand. The potentials have no explicit long-range electrostatics. PET-MAD's energies favour large dipoles more than r²SCAN's do, so it probably exaggerates differences between layers. The slab's free faces can set its gap. The melt's height is fixed by an assumed volume for each oxide, which the added thickness mostly repeats.", "note": "This is one small glass. Its step scatters from glass to glass by 0.6 to 1.2 V, depending on the layer, so only the mean of many is a prediction. A state's shares are as the DFT code divides it among the atoms, and another division would give other shares.", "zero_of_the_shifts": "The blank only adds HfO₂ to HfO₂, which should shift nothing, yet its vacuum step lies 0.26 ± 0.05 V from that of the stack with no layer, for an unknown cause. So the zero of these shifts is unsure by about that much, and those from the blank were mostly more negative than the measured ones.", "threshold_shift_of_all_cells_V": {"mean": -0.823, "standard_error": 0.08, "cells": 124, "mean_from_the_stack_with_no_layer": -0.56}, "r2SCAN": {"vacuum_step_hafnia_less_silica_eV": -1.55, "slab_gap_eV": 3.676, "highest_filled_state_shares": {"Si": 0.0, "O": 0.57, "Hf": 0.02, "Y": 0.01, "Tl": 0.39}, "lowest_empty_state_shares": {"Si": 0.02, "O": 0.38, "Hf": 0.05, "Y": 0.03, "Tl": 0.51}, "threshold_shift_V": -0.592, "largest_force_left_eV_per_angstrom": 0.182, "dopants": {"Tl": {"effective_coordination_number": 3.33, "oxygen_bond_angstrom": 2.6, "share_of_its_oxygens_on_Si": 0.38, "share_of_its_oxygens_on_Hf": 0.69}, "Y": {"effective_coordination_number": 4.72, "oxygen_bond_angstrom": 2.248, "share_of_its_oxygens_on_Si": 0.47, "share_of_its_oxygens_on_Hf": 0.53}}, "Si_O_Si_bridges": 44, "oxygens_on_one_Si": 8, "O_O_bonds": 0}, "structure_from_the_learned_potentials": {"cell_angstrom": [10.5, 10.5, 29.0], "elements": "Si Si O O O Si O Si Si O O Si O O Si O O O O O O Si O O Si Si Si Si O O O Si O O O O Si O Si O O O O O Si O O O Si O O Si O Si O O Si O O O Si O Si O O O O O Si O Si O Hf O Hf O O O O O O O O O Hf Hf Hf Hf O O O O O O O Hf Hf Hf O O O O O Hf Hf O O O O Hf O Hf O O O Hf O Hf Hf O Hf O O Hf O O O O Hf Hf Hf O Hf O O O O O Hf O Hf O O O Y O O O Tl Y O Tl O O Tl Y Tl O O Y", "tags": "1101001110111000010010110100001001100010000000110111110001011111001110111111111111212121212221121122212222212222121221221212122121211121211112221111111111111111", "positions_angstrom": [[0.204, 5.656, 13.44], [5.674, 7.528, 9.381], [6.332, 1.3, 5.077], [3.553, 4.332, 11.973], [5.314, 8.679, 8.285], [4.929, 1.329, 5.931], [5.476, 5.937, 15.024], [8.096, 4.735, 10.308], [0.758, 9.966, 11.307], [9.841, 3.925, 6.804], [6.588, 4.965, 10.806], [8.63, 0.23, 12.719], [1.18, 3.156, 11.311], [1.359, 10.039, 5.324], [8.41, 9.022, 7.271], [3.289, 8.158, 5.504], [5.456, 6.79, 6.3], [9.238, 5.984, 10.4], [3.045, 9.826, 7.517], [9.927, 9.384, 6.842], [4.442, 6.613, 9.889], [8.284, 3.799, 7.266], [2.726, 1.757, 9.875], [10.224, 10.329, 12.526], [10.483, 0.13, 5.969], [9.738, 7.281, 11.312], [7.74, 1.018, 5.852], [6.879, 6.454, 6.995], [4.402, 2.863, 6.011], [0.426, 1.409, 6.839], [0.383, 0.66, 10.226], [3.821, 6.833, 6.283], [3.861, 0.31, 5.241], [7.164, 4.003, 13.791], [9.874, 4.234, 13.628], [8.003, 7.577, 6.666], [0.567, 2.962, 7.23], [3.082, 6.84, 7.762], [1.156, 2.102, 10.059], [7.867, 2.301, 6.838], [8.279, 9.181, 8.863], [9.19, 0.723, 5.098], [6.716, 6.516, 8.614], [3.444, 5.372, 5.657], [4.472, 10.071, 8.29], [1.948, 3.514, 6.656], [8.613, 1.815, 13.275], [4.33, 10.326, 9.864], [2.856, 9.693, 5.886], [9.72, 6.82, 12.882], [8.554, 3.61, 11.449], [3.404, 5.784, 8.95], [6.283, 8.467, 10.538], [8.588, 3.435, 13.051], [8.104, 3.951, 8.858], [0.556, 2.949, 8.848], [3.469, 4.04, 6.606], [2.341, 10.296, 11.648], [7.447, 10.14, 6.633], [7.993, 9.823, 13.871], [6.787, 4.987, 15.256], [4.534, 1.567, 11.84], [2.104, 4.521, 11.343], [1.263, 5.554, 12.241], [3.98, 4.497, 8.111], [5.157, 0.792, 7.464], [2.203, 5.239, 9.872], [7.836, 0.163, 11.242], [3.521, 0.758, 10.909], [7.414, 4.981, 6.57], [7.702, 9.248, 10.407], [0.502, 8.349, 10.942], [7.547, 6.467, 19.816], [0.732, 7.584, 18.214], [7.707, 1.018, 19.795], [2.028, 4.95, 16.925], [9.446, 2.481, 20.225], [4.252, 7.625, 18.233], [9.43, 8.336, 16.429], [7.629, 2.302, 18.23], [5.887, 5.238, 20.073], [7.862, 4.835, 18.681], [2.436, 9.494, 23.914], [5.92, 7.794, 20.224], [2.434, 2.81, 22.389], [2.559, 3.784, 18.492], [5.934, 8.059, 22.394], [9.438, 8.958, 18.425], [4.184, 6.656, 21.908], [4.191, 2.538, 18.243], [9.436, 9.49, 23.919], [7.684, 9.178, 22.102], [2.434, 1.434, 23.861], [9.486, 10.432, 19.974], [4.36, 5.055, 18.111], [4.186, 0.145, 23.486], [2.453, 9.016, 18.377], [9.376, 3.46, 18.348], [2.435, 6.684, 23.864], [0.685, 9.177, 22.098], [0.687, 6.657, 21.907], [7.585, 7.631, 18.23], [0.684, 3.928, 22.096], [5.934, 2.811, 22.389], [7.686, 0.143, 23.487], [2.432, 4.242, 23.915], [7.683, 6.658, 21.908], [2.478, 5.257, 19.892], [4.183, 1.406, 21.905], [7.685, 5.394, 23.487], [0.687, 1.406, 21.903], [9.435, 2.81, 22.388], [9.423, 7.584, 20.17], [5.936, 4.239, 23.918], [5.928, 10.495, 19.902], [4.184, 5.394, 23.49], [7.686, 1.406, 21.904], [5.944, 9.044, 18.36], [0.685, 5.393, 23.486], [9.435, 6.681, 23.862], [0.736, 1.091, 19.755], [4.185, 3.928, 22.101], [2.484, 7.821, 20.191], [9.435, 8.06, 22.393], [2.451, 0.01, 19.931], [4.188, 9.18, 22.097], [9.435, 1.43, 23.857], [6.433, 3.929, 16.432], [2.436, 8.06, 22.392], [4.186, 1.138, 19.74], [0.686, 0.145, 23.485], [2.652, 8.414, 16.394], [4.237, 6.378, 19.806], [10.411, 5.111, 18.853], [5.934, 9.488, 23.923], [4.155, 10.23, 18.114], [9.435, 4.24, 23.916], [2.465, 2.535, 20.261], [6.016, 3.798, 18.529], [5.944, 2.534, 20.216], [0.826, 6.497, 19.867], [5.936, 1.428, 23.856], [7.685, 3.928, 22.099], [5.932, 6.679, 23.864], [10.253, 6.02, 16.615], [7.758, 10.145, 18.163], [8.075, 5.97, 15.468], [0.834, 2.505, 18.258], [7.127, 1.428, 15.864], [7.603, 8.156, 15.264], [8.541, 8.307, 11.372], [4.083, 10.321, 15.479], [0.684, 10.141, 18.112], [0.878, 6.108, 14.797], [0.734, 9.51, 15.172], [3.68, 6.405, 16.373], [1.058, 2.803, 15.43], [5.94, 8.955, 16.327], [9.692, 3.849, 16.463], [5.445, 3.563, 11.972]]}, "structure_after_r2SCAN": {"cell_angstrom": [10.5, 10.5, 29.0], "elements": "Si Si O O O Si O Si Si O O Si O O Si O O O O O O Si O O Si Si Si Si O O O Si O O O O Si O Si O O O O O Si O O O Si O O Si O Si O O Si O O O Si O Si O O O O O Si O Si O Hf O Hf O O O O O O O O O Hf Hf Hf Hf O O O O O O O Hf Hf Hf O O O O O Hf Hf O O O O Hf O Hf O O O Hf O Hf Hf O Hf O O Hf O O O O Hf Hf Hf O Hf O O O O O Hf O Hf O O O Y O O O Tl Y O Tl O O Tl Y Tl O O Y", "tags": "1101001110111000010010110100001001100010000000110111110001011111001110111111111111212121212221121122212222212222121221221212122121211121211112221111111111111111", "positions_angstrom": [[0.24, 5.464, 13.379], [5.685, 7.53, 9.378], [6.332, 1.3, 5.077], [3.468, 4.44, 12.007], [5.314, 8.679, 8.285], [4.929, 1.329, 5.931], [5.479, 4.799, 14.506], [8.213, 4.555, 10.367], [0.932, 9.813, 11.224], [9.841, 3.925, 6.804], [6.78, 4.83, 11.032], [8.91, -0.044, 12.686], [1.225, 3.117, 11.279], [1.359, 10.039, 5.324], [8.41, 9.022, 7.271], [3.289, 8.158, 5.504], [5.456, 6.79, 6.3], [9.388, 5.761, 10.481], [3.045, 9.826, 7.517], [9.927, 9.384, 6.842], [4.461, 6.596, 9.892], [8.284, 3.799, 7.266], [2.752, 1.725, 9.824], [10.472, 10.016, 12.513], [10.483, 0.13, 5.969], [9.91, 7.091, 11.319], [7.74, 1.018, 5.852], [6.879, 6.454, 6.995], [4.402, 2.863, 6.011], [0.426, 1.409, 6.839], [0.465, 0.575, 10.237], [3.821, 6.833, 6.283], [3.861, 0.31, 5.241], [7.387, 3.402, 13.588], [9.976, 4.029, 13.449], [8.003, 7.577, 6.666], [0.567, 2.962, 7.23], [3.082, 6.84, 7.762], [1.18, 2.052, 10.028], [7.867, 2.301, 6.838], [8.279, 9.181, 8.863], [9.19, 0.723, 5.098], [6.716, 6.516, 8.614], [3.444, 5.372, 5.657], [4.472, 10.071, 8.29], [1.948, 3.514, 6.656], [9.054, 1.507, 13.208], [4.456, 10.392, 9.856], [2.856, 9.693, 5.886], [9.744, 6.726, 12.979], [8.768, 3.27, 11.261], [3.419, 5.785, 8.939], [6.335, 8.409, 10.565], [8.829, 3.059, 12.846], [8.104, 3.951, 8.858], [0.556, 2.949, 8.848], [3.469, 4.04, 6.606], [2.49, 10.202, 11.551], [7.447, 10.14, 6.633], [8.259, 9.54, 13.822], [6.95, 4.248, 15.002], [4.505, 1.657, 11.875], [2.076, 4.526, 11.264], [1.147, 5.605, 12.057], [3.98, 4.497, 8.111], [5.157, 0.792, 7.464], [2.188, 5.229, 9.802], [8.036, -0.028, 11.279], [3.598, 0.793, 10.887], [7.414, 4.981, 6.57], [7.796, 9.106, 10.415], [0.646, 8.18, 10.883], [7.965, 5.501, 19.54], [1.093, 6.633, 17.909], [8.094, 0.081, 19.486], [2.439, 3.867, 16.527], [9.861, 1.521, 19.915], [4.648, 6.654, 17.919], [9.779, 7.574, 16.155], [8.02, 1.379, 17.909], [6.286, 4.266, 19.775], [8.291, 3.884, 18.408], [2.863, 8.474, 23.617], [6.334, 6.801, 19.908], [2.86, 1.79, 22.092], [2.968, 2.801, 18.16], [6.36, 7.038, 22.097], [9.844, 8.06, 18.182], [4.611, 5.635, 21.611], [4.624, 1.567, 17.949], [9.862, 8.47, 23.622], [8.11, 8.157, 21.805], [2.86, 0.413, 23.564], [9.893, 9.488, 19.699], [4.714, 4.095, 17.832], [4.613, -0.876, 23.189], [2.87, 8.059, 18.1], [9.795, 2.49, 18.011], [2.861, 5.664, 23.567], [1.111, 8.157, 21.802], [1.114, 5.636, 21.61], [8.085, 6.678, 17.972], [1.111, 2.907, 21.799], [6.361, 1.79, 22.092], [8.112, -0.877, 23.19], [2.859, 3.222, 23.618], [8.109, 5.637, 21.611], [2.855, 4.275, 19.559], [4.61, 0.386, 21.608], [8.111, 4.373, 23.19], [1.113, 0.385, 21.606], [9.861, 1.789, 22.091], [9.848, 6.619, 19.912], [6.362, 3.218, 23.621], [6.335, 9.509, 19.61], [4.611, 4.374, 23.192], [8.112, 0.385, 21.607], [6.365, 8.071, 18.05], [1.112, 4.373, 23.189], [9.862, 5.66, 23.564], [1.155, 0.139, 19.447], [4.611, 2.908, 21.804], [2.897, 6.831, 19.888], [9.861, 7.039, 22.096], [2.872, -0.969, 19.646], [4.614, 8.16, 21.8], [9.861, 0.409, 23.56], [6.743, 3.216, 16.213], [2.862, 7.04, 22.094], [4.606, 0.153, 19.44], [1.112, -0.876, 23.188], [3.052, 7.498, 16.12], [4.626, 5.403, 19.492], [10.788, 4.165, 18.542], [6.36, 8.468, 23.626], [4.576, 9.26, 17.82], [9.862, 3.22, 23.619], [2.873, 1.546, 19.942], [6.414, 2.87, 18.259], [6.377, 1.543, 19.927], [1.223, 5.53, 19.559], [6.362, 0.408, 23.559], [8.112, 2.908, 21.802], [6.358, 5.659, 23.567], [10.242, 5.22, 16.459], [8.15, 9.215, 17.889], [8.096, 5.362, 15.247], [1.219, 1.545, 17.924], [7.16, 0.678, 15.574], [8.104, 7.585, 14.843], [8.66, 8.071, 11.256], [4.478, 9.301, 15.158], [1.112, 9.204, 17.844], [0.992, 5.687, 14.745], [1.174, 8.581, 14.917], [3.899, 5.423, 16.066], [1.344, 2.152, 14.933], [6.383, 8.02, 16.018], [9.962, 3.048, 16.144], [5.378, 3.681, 12.245]]}, "run_times": ["melt and quench of 2 cells with the learned potential PET-MAD, 64 runs (160 atoms): 2,143 to 5,660 s each on 4 vCPUs (AMD EPYC, Intel Xeon).", "r²SCAN relaxation, 124 runs (160 atoms): 97 to 1,588 s each on 16 vCPUs (AMD EPYC, Intel Xeon).", "HSE06 single point, 4 runs (160 atoms): 531 to 1,010 s each on 16 vCPUs (AMD EPYC, Intel Xeon)."]}